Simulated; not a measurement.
{"formula": "Ba2IrH5", "space_group": "I4mm", "property": "elastic stiffness", "method": {"name": "r²SCAN, from the stresses under strains of about 1% with the atoms relaxed, at 0 K", "program": "dft", "known_error": "In our tests of r²SCAN on semiconductors and insulators without moments, the bulk modulus was typically 6% from the measured one (167 crystals), and the shear modulus 4%, mostly too high (57)."}, "notes": ["The constants are the independent ones, in Voigt's notation, with x along a and y in the plane of a and b.", "The first three moduli are a polycrystal's, as Hill's means of Reuss's and Voigt's bounds, and they give the sound speeds and the Debye temperature. The hydrostatic bulk modulus is a single crystal's, in the limit of zero pressure. The minimum conductivity is Cahill's estimate of what vibrations alone would carry in the same solid fully disordered, at high temperature, and isn't the crystal's.", "An elastically stable crystal can still have unstable vibrations.", "The values leave out spin–orbit coupling."], "caution": "The crystal's structure or ground state is in some doubt; see the notes after the results.", "values": {"bulk_modulus_GPa": 38.7, "shear_modulus_GPa": 19.5, "young_modulus_GPa": 50.2, "poisson_ratio": 0.28, "elastically_stable": true, "elastic_constants_GPa": {"C11": 59.5, "C12": 29.9, "C13": 23.8, "C33": 74.6, "C44": 16.4, "C66": 29.7}, "density_g_per_cm3": 5.98, "hydrostatic_bulk_modulus_GPa": 38.6, "bulk_modulus_bounds_GPa": [38.6, 38.7], "shear_modulus_bounds_GPa": [18.8, 20.2], "universal_anisotropy_index": 0.37, "bulk_over_shear_modulus": 1.98, "young_moduli_along_x_y_z_GPa": [42.3, 42.3, 61.9], "linear_compressibilities_along_x_y_z_per_TPa": [9.18, 9.18, 7.55], "longitudinal_sound_speed_km_per_s": 3.29, "transverse_sound_speed_km_per_s": 1.81, "mean_sound_speed_km_per_s": 2.02, "debye_temperature_K": 236, "minimum_lattice_thermal_conductivity_W_per_m_K": 0.6}, "structure": {"cell": {"a": 5.634, "c": 8.258}, "sites": [["Ba", "4b", 0, 0.5, 0], ["Ir", "2a", 0, 0, 0.2443], ["H", "2a", 0, 0, 0.0279], ["H", "8c", 0.2113, 0.2113, 0.2527]], "relaxed_in": "r²SCAN", "starting_structure": "a calculated one, made by putting other elements into a structure from the Materials Project or the Crystallography Open Database and relaxing it with the learned potential PET-OMat"}, "ground_state": {"method": "r²SCAN", "program": "dft", "energy_above_hull_meV_per_atom": 1, "magnetic_order": "none"}, "notes_on_the_results": {"notes": ["The remaining notes are on the crystal's structure and ground state.", "In r²SCAN, a gap as narrow as this crystal's is often half the real one, or less."]}, "run_times": {"this_property": ["r²SCAN relaxation in a fixed cell for the elastic constants, 5 runs (8 atoms, 432 k-points): from 22 s (2 steps) to 28 s (4 steps) on 4 vCPUs, summing to 2.1 min."]}}